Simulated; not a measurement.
{"property": "core-level binding energies and their shifts (XPS)", "surface": "bare bixbyite In₂O₃(111)", "species": "NF3 (nitrogen trifluoride), after a reaction on the surface. It is split into NO (with O from the slab, bonded to the surface's O) and 3 × F (bonded to the surface's In). Within the adsorbate 3 F–N bonds opened. Within the slab 3 In–O bonds opened.", "structure_from": "r²SCAN+rVV10 in our DFT code relaxed it, after a search with a learned potential. That search was for the whole adsorbate and met this product on the way, so other products may lie lower, and the barrier to it wasn't calculated. In that functional it lies at -6.44 eV from the clean slab and the free adsorbate.", "series": ["Core levels of the products of the adsorption of fluorinating gases on bare bixbyite In₂O₃(111), changing the gas", "Core levels of the products of the adsorption of the compounds MF3 on bare bixbyite In₂O₃(111), changing the central atom M", "Core levels of the products of the adsorption of NF3 on bare oxides, changing the oxide", "Core levels of the products of the adsorption of NF3 on bixbyite In₂O₃(111), changing how the surface is ended"], "slab": "The slab was cut from the bulk crystal, with 3 trilayers, of which the lowest is held. Its back is bare and relaxed. Here its cell has 72 O, 48 In, N and 3 F in all, on 1.78 nm², which makes 0.56 of the added species per nm².", "definition": "A binding energy is the energy that takes one electron out of that atom's core shell, with the other electrons relaxed and the nuclei held, as in the main line of an X-ray photoelectron spectrum (XPS). It counts from the clean face's vacuum level, with the substrate's own lines held where they are on the clean face, as spectra are aligned in practice. A measured spectrum counts from the sample's Fermi level, and so lies several eV lower, so it's the distances between the lines here, the substrate's included, that compare with one. A shift is this line less the other, so that a positive one is a higher binding energy. Its initial-state part is the change in the depth of the shell's Kohn–Sham level without a hole, and its final-state part is the rest, which is negative where the hole is better screened. Satellites, multiplets and vibrations are left out.", "method": "Plane-wave PAW DFT in VASP 6.6.1, in r²SCAN, HSE06 and PBEsol, all on that one structure, with a cutoff of 450 eV, real-space projectors, Gaussian smearing of 0.05 eV, the Γ point, and the Coulomb kernel cut off across the vacuum. The PAW files are O, In_d, N_GW and F. Each energy is the difference of two self-consistent total energies, with and without the hole (ΔSCF). The hole is spherical and has no spin, and the rest of the core is frozen. The runs have no spin. The electron leaves the slab. Our own classical correction turns the thin slab, with a hole in every cell, into a thick solid with one hole. It treats the hole as a charge in a layered dielectric (after Komsa and Pasquarello, Phys. Rev. Lett. 110, 095505, 2013), whose permittivity is the slab's own answer to a field in r²SCAN. With a hole the bands' fillings are held, with few or no empty bands, so VASP's warnings of too few bands and of their order are expected. The energy is minimised until a step gains under 3 meV, or for at most 16 steps (twice, if those still gain over 30), in PBEsol from the ground state's orbitals, and then in each other functional from the last one's. That aims at the state which grows out of the ground state, though where the hole pulls an empty level down, electrons can drift into it. Charges are Bader's, from critic2, and count the hole's own. They're only a rough guide to a shift, since a hole makes its atom's basin swell, and the border between two atoms of one element moves easily. So a species' gain of Bader electrons overstates what the hole draws from the slab, most of all where its atom is bonded to the surface. A bond here is a distance within about 0.4 Å of the sum of two covalent radii.", "scale": "The calculation gives only differences, so each functional is made to match one measured line of each element, which no shift depends on: F 1s at 694.31 eV in HF gas (as given by Beach, 1985); N 1s at 405.52 eV in NH3 gas (as given by Jana and Herbert, 2023); In 3d5/2 at 443.9 eV from the Fermi level in indium (as given by the X-Ray Data Booklet), with HSE06 made to match r²SCAN on InMe3 gas instead; O 1s at 539.9 eV in H2O gas (as given by Ozaki et al., 2016). ", "known_errors": "Our lab check was on OH, water and small molecules on oxides, half of them on TiO₂. r²SCAN missed 14 measured shifts between two lines of one element in one sample by 0.30 eV on average, or 11% of their mean size (HSE06 by 0.31 eV and PBEsol by 0.29 eV), and by 1.1 at most, and had the right sign in 14 of the 14 of 0.2 eV or more. It missed 4 distances between lines of unlike elements by 0.34 eV on average, or 0.16% (HSE06 by 0.26 eV and PBEsol by 0.53 eV), and by 0.5 at most. That met our own marks. It had no case like this one, with such a species on this sort of substrate, so these values' errors may be larger. The scale of In is set in a metallic crystal, and carries over to other materials less well. On such scales r²SCAN's binding energies of gases were off from measurements by -0.1 to +0.1 eV for Sn, -1.2 to -0.3 eV for Ti, -1.1 to -0.3 eV for Cr, +0.3 to +0.4 eV for Fe and +0.2 to +0.9 eV for Co (at most 0.3%), and no other element was tested. A distance between such a line and another element's has that error too, and shifts between like compounds should be surer. On the molecules by which we chose the PAW files, r²SCAN's shifts differed on average from those of all-electron PySCF, whose whole core relaxes, by 0.03 eV for F (3%; 8 molecules; 0.01 eV in the final-state part alone), 0.04 eV for N (1%; 8 molecules; 0.02 eV in the final-state part alone), 0.04 eV for In (2%; 3 molecules; 0.08 eV in the final-state part alone) and 0.03 eV for O (2%; 8 molecules; 0.05 eV in the final-state part alone). In tests on a few insulators and semiconductors, a line moved by 0.03 eV on average and 0.16 at most with the holes twice as far apart, at the same coverage (21 holes, in PBEsol); by 0.03 eV on average and 0.10 at most with a thicker slab (9 holes, in PBEsol); by 0.01 eV on average and 0.08 at most with a finer k-mesh (15 holes, in PBEsol); by 0.03 eV on average and 0.13 at most with a cutoff of 600 eV and exact projectors (9 holes, in r²SCAN). Between our thin slabs of one compound, the distance of the substrate's own lines from each other varies by up to about 0.4 eV (0.7 in SrTiO₃). No shift of a surface species from a free molecule was checked against measurements, and such a one also has the error of the face's vacuum level. The lines are for this coverage, and include the field of the species in the other cells. In three PBEsol tests outside metals, a quarter of the coverage moved a line by 0.14 to 0.37 eV, or 14 to 27% of the species' change to the vacuum level. A line also depends on its structure: bonds 0.02 Å shorter moved one molecule's Hf 4f by 0.22 eV.", "not_calculated": "The lines of 1 further sort of atom in or beside the species.", "substrate": {"about": "Its own lines are of a hole on one atom near the clean slab's middle, which is only 4 Å under its outermost atoms, moved by their initial-state shifts to the mean of that element's atoms there.", "binding_energy_eV": {"In 3d5/2": {"r²SCAN": 449.37, "HSE06": 449.38, "PBEsol": 449.3}, "O 1s": {"r²SCAN": 534.94, "HSE06": 534.9, "PBEsol": 535.11}}, "standard_deviation_of_those_atoms'_levels_in_r²SCAN_eV": {"In": 0.1, "O": 0.14}, "electronic_permittivity_in_the_slab's_middle_in_r²SCAN": 4.5, "change_of_the_vacuum_level_from_the_clean_face's_in_r²SCAN_eV": 0.17}, "lines": [{"line": "F 1s", "atom": "F1", "which_is": "F, bonded to 2 In of the surface", "atoms_like_it_with_itself": 2, "bond_lengths_ang": {"surface In": [2.2, 2.24]}, "height_over_the_clean_face's_outermost_heavy_atom_ang": 0.4, "binding_energy_eV": {"r²SCAN": 688.94, "HSE06": 688.83, "PBEsol": 688.9}, "shifts": [{"from": "free NF3's F bonded to N", "eV": {"r²SCAN": -5.86, "HSE06": -6.02, "PBEsol": -5.87}, "initial-state_part_in_r²SCAN_eV": -3.69, "final-state_part_in_r²SCAN_eV": -2.17}], "in_r²SCAN": {"bader_charge_without_and_with_the_hole_e": [-0.78, -0.03], "species'_gain_of_bader_electrons_with_the_hole": 0.24, "range_of_the_like_atoms'_initial-state_shifts_from_this_one_eV": [0.0, 0.25], "correction_for_the_hole's_images_already_included_eV": 1.75}}, {"line": "F 1s", "atom": "F2", "which_is": "F, bonded to 2 In of the surface", "atoms_like_it_with_itself": 1, "bond_lengths_ang": {"surface In": [2.21, 2.3]}, "height_over_the_clean_face's_outermost_heavy_atom_ang": 0.1, "binding_energy_eV": {"r²SCAN": 689.66, "HSE06": 689.56, "PBEsol": 689.59}, "shifts": [{"from": "free NF3's F bonded to N", "eV": {"r²SCAN": -5.13, "HSE06": -5.29, "PBEsol": -5.19}, "initial-state_part_in_r²SCAN_eV": -2.84, "final-state_part_in_r²SCAN_eV": -2.29}], "in_r²SCAN": {"bader_charge_without_and_with_the_hole_e": [-0.78, -0.04], "species'_gain_of_bader_electrons_with_the_hole": 0.23, "correction_for_the_hole's_images_already_included_eV": 1.71}}, {"line": "N 1s", "atom": "N3", "which_is": "N, bonded to 2 O of the surface", "atoms_like_it_with_itself": 1, "bond_lengths_ang": {"surface O": [1.17, 1.43]}, "height_over_the_clean_face's_outermost_heavy_atom_ang": 1.3, "binding_energy_eV": {"r²SCAN": null, "HSE06": null, "PBEsol": null}}, {"line": "In 3d5/2", "atom": "In4", "which_is": "surface In bonded to 5 O, and to F of the species", "atoms_like_it_with_itself": 4, "bond_lengths_ang": {"O": [2.15, 2.16, 2.18, 2.25, 2.26], "species F": [2.24]}, "height_over_the_clean_face's_outermost_heavy_atom_ang": -1.0, "binding_energy_eV": {"r²SCAN": 449.72, "HSE06": 449.75, "PBEsol": 449.62}, "shifts": [{"from": "the substrate's own line", "eV": {"r²SCAN": 0.35, "HSE06": 0.36, "PBEsol": 0.32}, "initial-state_part_in_r²SCAN_eV": 0.15, "final-state_part_in_r²SCAN_eV": 0.2}], "in_r²SCAN": {"bader_charge_without_and_with_the_hole_e": [1.97, 2.4], "range_of_the_like_atoms'_initial-state_shifts_from_this_one_eV": [-0.19, 0.28], "correction_for_the_hole's_images_already_included_eV": 1.63}}, {"line": "O 1s", "atom": "O5", "which_is": "surface O bonded to 2 In, and to N of the species", "atoms_like_it_with_itself": 1, "bond_lengths_ang": {"In": [2.23, 2.37], "species N": [1.43]}, "height_over_the_clean_face's_outermost_heavy_atom_ang": -0.1, "doubt": "Its energy was slow to settle, probably as electrons drifted into a level that the hole pulls down. So every functional's value may include some or all of that transfer, and a measured line may be split, or lie higher. ", "binding_energy_eV": {"r²SCAN": 537.3, "HSE06": 537.33, "PBEsol": 537.38}, "shifts": [{"from": "the substrate's own line", "eV": {"r²SCAN": 2.37, "HSE06": 2.43, "PBEsol": 2.27}, "initial-state_part_in_r²SCAN_eV": 1.95, "final-state_part_in_r²SCAN_eV": 0.42}], "in_r²SCAN": {"bader_charge_without_and_with_the_hole_e": [-0.83, -0.53], "correction_for_the_hole's_images_already_included_eV": 1.78}}, {"line": "In 3d5/2", "atom": "In6", "which_is": "surface In bonded to 4 O, and to F of the species", "atoms_like_it_with_itself": 2, "bond_lengths_ang": {"O": [2.09, 2.1, 2.1, 2.24], "species F": [2.2]}, "height_over_the_clean_face's_outermost_heavy_atom_ang": -0.8, "binding_energy_eV": {"r²SCAN": 449.74, "HSE06": 449.77, "PBEsol": 449.66}, "shifts": [{"from": "the substrate's own line", "eV": {"r²SCAN": 0.37, "HSE06": 0.38, "PBEsol": 0.36}, "initial-state_part_in_r²SCAN_eV": 0.17, "final-state_part_in_r²SCAN_eV": 0.2}], "in_r²SCAN": {"bader_charge_without_and_with_the_hole_e": [1.94, 2.37], "range_of_the_like_atoms'_initial-state_shifts_from_this_one_eV": [0.0, 0.35], "correction_for_the_hole's_images_already_included_eV": 1.65}}, {"line": "O 1s", "atom": "O7", "which_is": "surface O bonded to N of the species", "atoms_like_it_with_itself": 1, "bond_lengths_ang": {"species N": [1.17]}, "height_over_the_clean_face's_outermost_heavy_atom_ang": 1.7, "doubt": "Its energy was slow to settle, probably as electrons drifted into a level that the hole pulls down. So every functional's value may include some or all of that transfer, and a measured line may be split, or lie higher. ", "binding_energy_eV": {"r²SCAN": 538.68, "HSE06": 539.01, "PBEsol": 538.76}, "shifts": [{"from": "the substrate's own line", "eV": {"r²SCAN": 3.74, "HSE06": 4.11, "PBEsol": 3.65}, "initial-state_part_in_r²SCAN_eV": 2.96, "final-state_part_in_r²SCAN_eV": 0.78}], "in_r²SCAN": {"bader_charge_without_and_with_the_hole_e": [-0.52, -0.43], "correction_for_the_hole's_images_already_included_eV": 1.68}}], "agreement_of_the_functionals": {"shifts_whose_sign_they_agree_on": 6, "shifts_whose_sign_they_disagree_on": 0, "their_mean_span": "0.17 eV, or 6% of the shifts' mean size"}, "clean_face's_top_atoms'_binding_energies_in_r²SCAN_eV": ["O bonded to 3 In, 0.0 Å deep: 534.11", "In bonded to 6 O, 0.8 Å deep: 448.85", "In bonded to 6 O, 1.1 Å deep: 449.18", "In bonded to 5 O, 0.9 Å deep: 449.55", "O bonded to 4 In, 1.8 Å deep: 534.76", "O bonded to 3 In, 0.4 Å deep: 534.51", "O bonded to 3 In, 0.5 Å deep: 534.94"], "structure": {"about": "In Å, with z along the outward normal. The atoms with lines are numbered, and the rest of the species and the slab's nearest atoms follow.", "cell_ang": [[14.324, 0.0, 0.0], [-7.162, 12.405, 0.0], [0.0, 0.0, 20.0]], "atoms": ["F1 0.00 0.00 0.00", "F2 3.13 6.79 -0.32", "N3 1.95 -3.21 0.93", "In4 1.24 1.28 -1.36", "O5 1.67 -3.03 -0.46", "In6 -0.55 -1.76 -1.21", "O7 1.58 -4.24 1.32", "F -2.30 3.51 -0.52", "O -2.01 -0.66 -2.24", "O 1.10 -0.84 -2.14", "O -2.22 -2.74 -0.39", "O 1.43 3.37 -0.90", "O -0.69 2.04 -1.99", "O 3.22 0.53 -0.85", "In 1.59 7.86 -1.49", "In 3.04 -1.49 -1.33", "O -0.45 -3.70 -2.33", "O 1.56 1.59 -3.57", "In 5.00 7.73 -1.28", "In -3.90 4.79 -1.66", "In -0.35 4.19 -1.64", "In 1.08 -5.07 -1.51", "In -2.65 1.41 -1.66", "In 2.99 4.65 -1.59", "O -1.84 5.64 -1.95", "O -4.38 2.77 -1.95", "O 1.31 5.90 -2.15", "O 3.34 8.56 -2.44", "O 4.74 5.81 -2.42", "O -4.13 6.76 -0.92", "O 4.73 -2.65 -0.86", "O 6.55 6.57 -0.43"]}, "run_times": ["the ground state of a slab in VASP, in PBEsol and then r²SCAN and then HSE06, with its answer to a field (124 atoms): 4,258 s on 16 vCPUs (Intel Xeon).", "a core hole of a slab in VASP, in PBEsol and then r²SCAN and then HSE06, 7 runs (124 atoms): 1,730 to 5,106 s each on 16 vCPUs (AMD EPYC, Intel Xeon)."]}